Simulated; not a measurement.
{"formula": "Rb2Ga2P2S9", "space_group": "Pmn2_1", "property": "Raman spectrum", "method": {"name": "harmonic modes at Γ, from force constants by displacements in r²SCAN+rVV10, and Born charges and Raman tensors by perturbation theory in r²SCAN, with Placzek's formula for a powder's areas at 532 nm and 300 K, off resonance", "program": "The DFT code, with our own scripts for the modes, their symmetries and their areas", "known_error": "In our tests on 40 insulators, half of 110 measured Raman lines were met within 1.4%, and nine in ten within 7%; the line of largest area was the one that is measured strongest in 8 of 10 crystals (whose spectra we took from memory), and no efficiency was set against a measured one."}, "notes": ["Strongest means of largest area. Widths aren't calculated, and a narrow line may stand taller.", "Only a few kinds of bond are examined in naming a mode's motion, so it may also stretch others.", "Stability away from Γ wasn't calculated.", "The remaining notes are on the crystal's structure and ground state.", "The gap in r²SCAN+rVV10 is typically 20 to 30% too narrow, by our tests."], "caution": "Some of these results are doubtful; see the notes after them.", "values": {"lines_allowed_by_symmetry": 87, "strongest_line_cm-1": 221, "strongest_line_percent_of_area": 15, "strongest_line_efficiency_1e-9_per_cm_per_sr": 400, "total_efficiency_1e-9_per_cm_per_sr": 2700, "lines": [{"frequency_cm-1": 30, "symmetry": "A2", "area_percent_of_strongest": null, "kinetic_energy_and_motion": "S 43%, Rb 28%, Ga 19%"}, {"frequency_cm-1": 32, "symmetry": "B1", "area_percent_of_strongest": null, "kinetic_energy_and_motion": "Rb 57%, S 33%"}, {"frequency_cm-1": 34, "symmetry": "B2", "area_percent_of_strongest": null, "kinetic_energy_and_motion": "S 36%, Rb 33%, Ga 24%"}, {"frequency_cm-1": 42, "symmetry": "A1", "area_percent_of_strongest": null, "kinetic_energy_and_motion": "Rb 46%, S 40%"}, {"frequency_cm-1": 47, "symmetry": "A2", "area_percent_of_strongest": null, "kinetic_energy_and_motion": "Rb 64%, S 19%"}, {"frequency_cm-1": 47, "symmetry": "A1", "area_percent_of_strongest": null, "kinetic_energy_and_motion": "S 40%, Rb 38%, Ga 17%"}, {"frequency_cm-1": 55, "symmetry": "A2", "area_percent_of_strongest": 9, "kinetic_energy_and_motion": "Rb 42%, S 36%, Ga 20%"}, {"frequency_cm-1": 56, "symmetry": "B2", "area_percent_of_strongest": 1, "kinetic_energy_and_motion": "Rb 81%"}, {"frequency_cm-1": 57, "symmetry": "A1", "area_percent_of_strongest": 7, "kinetic_energy_and_motion": "Rb 81%"}, {"frequency_cm-1": 57, "symmetry": "B1", "area_percent_of_strongest": 2, "kinetic_energy_and_motion": "Rb 54%, Ga 26%, S 20%"}, {"frequency_cm-1": 64, "symmetry": "B2", "area_percent_of_strongest": 3, "kinetic_energy_and_motion": "Rb 57%, S 31%"}, {"frequency_cm-1": 64, "symmetry": "B1", "area_percent_of_strongest": 4, "kinetic_energy_and_motion": "S 73%"}, {"frequency_cm-1": 65, "symmetry": "A1", "area_percent_of_strongest": 12, "kinetic_energy_and_motion": "Rb 53%, S 30%"}, {"frequency_cm-1": 70, "symmetry": "B2", "area_percent_of_strongest": 1, "kinetic_energy_and_motion": "Rb 70%, S 22%"}, {"frequency_cm-1": 71, "symmetry": "B2", "area_percent_of_strongest": 1, "kinetic_energy_and_motion": "Rb 44%, S 42%"}, {"frequency_cm-1": 71, "symmetry": "A2", "area_percent_of_strongest": 1, "kinetic_energy_and_motion": "S 53%, Rb 21%, Ga 21%"}, {"frequency_cm-1": 76, "symmetry": "A2", "area_percent_of_strongest": "<1", "kinetic_energy_and_motion": "S 50%, Rb 34%"}, {"frequency_cm-1": 76, "symmetry": "A1", "area_percent_of_strongest": 5, "kinetic_energy_and_motion": "Rb 70%, S 21%"}, {"frequency_cm-1": 82, "symmetry": "A1", "area_percent_of_strongest": "<1", "kinetic_energy_and_motion": "Rb 73%"}, {"frequency_cm-1": 83, "symmetry": "B1", "area_percent_of_strongest": 2, "kinetic_energy_and_motion": "Rb 37%, S 36%, Ga 22%"}, {"frequency_cm-1": 85, "symmetry": "B2", "area_percent_of_strongest": "<1", "kinetic_energy_and_motion": "Rb 72%, S 18%"}, {"frequency_cm-1": 102, "symmetry": "B1", "area_percent_of_strongest": 2, "kinetic_energy_and_motion": "S 60%, Ga 33%"}, {"frequency_cm-1": 103, "symmetry": "A2", "area_percent_of_strongest": "<1", "kinetic_energy_and_motion": "S 67%, Ga 28%"}, {"frequency_cm-1": 114, "symmetry": "A2", "area_percent_of_strongest": 2, "kinetic_energy_and_motion": "S 60%, Ga 38%"}, {"frequency_cm-1": 115, "symmetry": "B2", "area_percent_of_strongest": 4, "kinetic_energy_and_motion": "S 87%"}, {"frequency_cm-1": 116, "symmetry": "B1", "area_percent_of_strongest": 2, "kinetic_energy_and_motion": "S 58%, Ga 37%"}, {"frequency_cm-1": 116, "symmetry": "A1", "area_percent_of_strongest": 7, "kinetic_energy_and_motion": "S 87%"}, {"frequency_cm-1": 120, "symmetry": "A1", "area_percent_of_strongest": 7, "kinetic_energy_and_motion": "S 71%, Ga 18%"}, {"frequency_cm-1": 125, "symmetry": "A2", "area_percent_of_strongest": 11, "kinetic_energy_and_motion": "Ga 50%, S 43%"}, {"frequency_cm-1": 126, "symmetry": "B1", "area_percent_of_strongest": 8, "kinetic_energy_and_motion": "S 57%, Ga 33%"}, {"frequency_cm-1": 126, "symmetry": "B2", "area_percent_of_strongest": 47, "kinetic_energy_and_motion": "S 63%, Ga 24%"}, {"frequency_cm-1": 128, "symmetry": "B1", "area_percent_of_strongest": 15, "kinetic_energy_and_motion": "S 71%, Ga 23%"}, {"frequency_cm-1": 131, "symmetry": "A2", "area_percent_of_strongest": 21, "kinetic_energy_and_motion": "S 79%; bends P₂S₇ groups"}, {"frequency_cm-1": 133, "symmetry": "B2", "area_percent_of_strongest": 5, "kinetic_energy_and_motion": "S 94%; bends P₂S₇ groups"}, {"frequency_cm-1": 136, "symmetry": "A1", "area_percent_of_strongest": 6, "kinetic_energy_and_motion": "S 93%; bends P₂S₇ groups"}, {"frequency_cm-1": 147, "symmetry": "B2", "area_percent_of_strongest": 17, "kinetic_energy_and_motion": "S 91%; bends P₂S₇ groups"}, {"frequency_cm-1": 149, "symmetry": "A1", "area_percent_of_strongest": 9, "kinetic_energy_and_motion": "S 81%; bends P₂S₇ groups"}, {"frequency_cm-1": 160, "symmetry": "B2", "area_percent_of_strongest": 5, "kinetic_energy_and_motion": "S 50%, Ga 46%"}, {"frequency_cm-1": 161, "symmetry": "A1", "area_percent_of_strongest": 5, "kinetic_energy_and_motion": "S 58%, Ga 37%"}, {"frequency_cm-1": 164, "symmetry": "A2", "area_percent_of_strongest": "<1", "kinetic_energy_and_motion": "S 87%; bends P₂S₇ groups"}, {"frequency_cm-1": 165, "symmetry": "B1", "area_percent_of_strongest": "<1", "kinetic_energy_and_motion": "S 86%; bends P₂S₇ groups"}, {"frequency_cm-1": 174, "symmetry": "B2", "area_percent_of_strongest": 11, "kinetic_energy_and_motion": "S 79%"}, {"frequency_cm-1": 174, "symmetry": "A1", "area_percent_of_strongest": 17, "kinetic_energy_and_motion": "S 80%"}, {"frequency_cm-1": 188, "symmetry": "B2", "area_percent_of_strongest": 14, "kinetic_energy_and_motion": "S 54%, P 26%, Ga 19%"}, {"frequency_cm-1": 189, "symmetry": "A1", "area_percent_of_strongest": 33, "kinetic_energy_and_motion": "S 52%, P 25%, Ga 22%"}, {"frequency_cm-1": 199, "symmetry": "A2", "area_percent_of_strongest": 2, "kinetic_energy_and_motion": "S 73%, P 18%; bends P₂S₇ groups"}, {"frequency_cm-1": 200, "symmetry": "B1", "area_percent_of_strongest": 2, "kinetic_energy_and_motion": "S 73%, P 18%; bends P₂S₇ groups"}, {"frequency_cm-1": 219, "symmetry": "B2", "area_percent_of_strongest": "<1", "kinetic_energy_and_motion": "S 72%, P 18%; bends P₂S₇ groups"}, {"frequency_cm-1": 221, "symmetry": "A1", "area_percent_of_strongest": 100, "kinetic_energy_and_motion": "S 73%, P 17%; bends P₂S₇ groups"}, {"frequency_cm-1": 243, "symmetry": "A2", "area_percent_of_strongest": "<1", "kinetic_energy_and_motion": "S 88%; bends P₂S₇ groups"}, {"frequency_cm-1": 246, "symmetry": "B1", "area_percent_of_strongest": 6, "kinetic_energy_and_motion": "S 88%; bends P₂S₇ groups"}, {"frequency_cm-1": 248, "symmetry": "B2", "area_percent_of_strongest": 1, "kinetic_energy_and_motion": "S 75%, P 23%; bends P₂S₇ groups"}, {"frequency_cm-1": 250, "symmetry": "A1", "area_percent_of_strongest": 3, "kinetic_energy_and_motion": "S 76%, P 21%; bends P₂S₇ groups"}, {"frequency_cm-1": 254, "symmetry": "A1", "area_percent_of_strongest": 33, "kinetic_energy_and_motion": "S 74%, P 20%; bends P₂S₇ groups"}, {"frequency_cm-1": 257, "symmetry": "B2", "area_percent_of_strongest": "<1", "kinetic_energy_and_motion": "S 75%, P 20%; bends P₂S₇ groups"}, {"frequency_cm-1": 321, "symmetry": "A2", "area_percent_of_strongest": 1, "kinetic_energy_and_motion": "S 93%; bends P₂S₇ groups"}, {"frequency_cm-1": 321, "symmetry": "B1", "area_percent_of_strongest": 1, "kinetic_energy_and_motion": "S 92%; bends P₂S₇ groups"}, {"frequency_cm-1": 330, "symmetry": "A2", "area_percent_of_strongest": 3, "kinetic_energy_and_motion": "S 80%, Ga 19%; bends P₂S₇ groups"}, {"frequency_cm-1": 330, "symmetry": "B1", "area_percent_of_strongest": 2, "kinetic_energy_and_motion": "S 80%, Ga 19%; bends P₂S₇ groups"}, {"frequency_cm-1": 335, "symmetry": "A1", "area_percent_of_strongest": 4, "kinetic_energy_and_motion": "S 83%, Ga 16%; stretches Ga–S"}, {"frequency_cm-1": 336, "symmetry": "B2", "area_percent_of_strongest": 2, "kinetic_energy_and_motion": "S 83%, Ga 16%; stretches Ga–S"}, {"frequency_cm-1": 346, "symmetry": "B2", "area_percent_of_strongest": 1, "kinetic_energy_and_motion": "S 89%; bends P₂S₇ groups"}, {"frequency_cm-1": 350, "symmetry": "A1", "area_percent_of_strongest": 22, "kinetic_energy_and_motion": "S 92%; bends P₂S₇ groups"}, {"frequency_cm-1": 361, "symmetry": "A1", "area_percent_of_strongest": 6, "kinetic_energy_and_motion": "S 59%, Ga 41%; stretches Ga–S"}, {"frequency_cm-1": 362, "symmetry": "B2", "area_percent_of_strongest": "<1", "kinetic_energy_and_motion": "S 62%, Ga 38%; stretches Ga–S"}, {"frequency_cm-1": 369, "symmetry": "A2", "area_percent_of_strongest": "<1", "kinetic_energy_and_motion": "S 73%, Ga 27%; stretches Ga–S"}, {"frequency_cm-1": 369, "symmetry": "B1", "area_percent_of_strongest": 3, "kinetic_energy_and_motion": "S 73%, Ga 27%; stretches Ga–S"}, {"frequency_cm-1": 373, "symmetry": "A1", "area_percent_of_strongest": 11, "kinetic_energy_and_motion": "S 65%, Ga 34%; stretches Ga–S"}, {"frequency_cm-1": 377, "symmetry": "B2", "area_percent_of_strongest": 4, "kinetic_energy_and_motion": "S 70%, Ga 30%; stretches Ga–S"}, {"frequency_cm-1": 392, "symmetry": "A1", "area_percent_of_strongest": 91, "kinetic_energy_and_motion": "S 96%; stretches P–S symmetrically"}, {"frequency_cm-1": 393, "symmetry": "B2", "area_percent_of_strongest": 15, "kinetic_energy_and_motion": "S 92%; stretches P–S symmetrically"}, {"frequency_cm-1": 398, "symmetry": "A1", "area_percent_of_strongest": 3, "kinetic_energy_and_motion": "S 92%; stretches P–S"}, {"frequency_cm-1": 398, "symmetry": "B2", "area_percent_of_strongest": 2, "kinetic_energy_and_motion": "S 92%; stretches P–S"}, {"frequency_cm-1": 411, "symmetry": "B1", "area_percent_of_strongest": "<1", "kinetic_energy_and_motion": "S 83%, Ga 16%; stretches Ga–S"}, {"frequency_cm-1": 412, "symmetry": "A2", "area_percent_of_strongest": "<1", "kinetic_energy_and_motion": "S 83%, Ga 16%; stretches Ga–S"}, {"frequency_cm-1": 456, "symmetry": "B2", "area_percent_of_strongest": 2, "kinetic_energy_and_motion": "S 50%, P 49%; stretches P–S"}, {"frequency_cm-1": 459, "symmetry": "A1", "area_percent_of_strongest": 2, "kinetic_energy_and_motion": "S 49%, P 49%; stretches P–S"}, {"frequency_cm-1": 537, "symmetry": "A2", "area_percent_of_strongest": "<1", "kinetic_energy_and_motion": "P 63%, S 36%; stretches P–S antisymmetrically"}, {"frequency_cm-1": 538, "symmetry": "B1", "area_percent_of_strongest": 1, "kinetic_energy_and_motion": "P 63%, S 36%; stretches P–S antisymmetrically"}, {"frequency_cm-1": 538, "symmetry": "A1", "area_percent_of_strongest": 8, "kinetic_energy_and_motion": "P 62%, S 37%; stretches P–S symmetrically"}, {"frequency_cm-1": 539, "symmetry": "B2", "area_percent_of_strongest": 3, "kinetic_energy_and_motion": "P 62%, S 38%; stretches P–S symmetrically"}, {"frequency_cm-1": 547, "symmetry": "A2", "area_percent_of_strongest": "<1", "kinetic_energy_and_motion": "P 62%, S 37%; stretches P–S antisymmetrically"}, {"frequency_cm-1": 548, "symmetry": "B1", "area_percent_of_strongest": "<1", "kinetic_energy_and_motion": "P 62%, S 37%; stretches P–S antisymmetrically"}, {"frequency_cm-1": 628, "symmetry": "A1", "area_percent_of_strongest": 7, "kinetic_energy_and_motion": "P 59%, S 41%; stretches P–S antisymmetrically"}, {"frequency_cm-1": 641, "symmetry": "B2", "area_percent_of_strongest": 1, "kinetic_energy_and_motion": "P 60%, S 39%; stretches P–S antisymmetrically"}, {"frequency_cm-1": 643, "symmetry": "A1", "area_percent_of_strongest": 34, "kinetic_energy_and_motion": "P 61%, S 38%; stretches P–S antisymmetrically"}, {"frequency_cm-1": 651, "symmetry": "B2", "area_percent_of_strongest": 5, "kinetic_energy_and_motion": "P 61%, S 39%; stretches P–S antisymmetrically"}], "optical_modes_by_where_symmetry_allows_them": {"Raman": "18A2", "Raman and infrared": "26A1 + 17B1 + 26B2"}, "mean_electronic_permittivity": 3.91}, "structure": {"cell": {"a": 7.06, "b": 11.841, "c": 9.64}, "sites": [["Rb", "2a", 0, 0.0988, 0], ["Rb", "2a", 0, 0.6135, 0.3413], ["Ga", "4b", 0.2422, 0.2967, 0.3019], ["P", "2a", 0, 0.0563, 0.4227], ["P", "2a", 0, 0.3125, 0.6179], ["S", "2a", 0, 0.1328, 0.6222], ["S", "2a", 0, 0.3468, 0.8176], ["S", "2a", 0, 0.3587, 0.1744], ["S", "2a", 0, 0.6486, 0.6898], ["S", "2a", 0, 0.8945, 0.468], ["S", "4b", 0.242, 0.1005, 0.3171], ["S", "4b", 0.2422, 0.3718, 0.5238]], "relaxed_in": "r²SCAN+rVV10", "starting_structure": "a measured one from the Crystallography Open Database"}, "ground_state": {"method": "r²SCAN+rVV10", "program": "dft", "energy_above_hull_meV_per_atom": 0, "magnetic_order": "none"}, "notes_on_the_results": {"notes": ["Its lines under 50 cm⁻¹ aren't counted among the strongest, in the shares or in the efficiencies. They lie close to the laser's own line, and their areas go nearly as the inverse square of an unsure frequency. As calculated, and in percent of the strongest line above 50 cm⁻¹, those areas are 2 at 30, under 1 at 32, 3 at 34, 43 at 42, 1 at 47 and 7 at 47 cm⁻¹.", "The line at 392 cm⁻¹ is 91% as strong as the strongest, so a small error could make them change places.", "In the vibration at 221 cm⁻¹, with the largest move of an atom taken as 0.1 Å, the first-order changes of length include +0.01 to +0.04 Å for P–S (1.97 to 2.13 Å long, and changing most at 2.13), 0.00 to +0.05 Å for Ga–S (2.21 to 2.33 Å long, and changing most at 2.32) and −0.09 to +0.03 Å for Rb–S (3.39 to 3.77 Å long, and changing most at 3.54).", "For the three strongest lines above 50 cm⁻¹, the sites with at least 15% of the kinetic energy are: S6 (17%) and S7 (17%) in the A1 line at 221 cm⁻¹; S7 (32%), S1 (30%) and S6 (28%) in the A1 line at 392 cm⁻¹; Ga (24%) and S7 (22%) in the B2 line at 126 cm⁻¹. An element's sites are numbered in the structure's order.", "With a least direct gap of only 2.91 eV in r²SCAN+rVV10, the Raman strengths are rough, and in our test a gap of 1.2 eV gave ZnO the wrong strongest line. They grow fast as a gap narrows, so any error in the gap shows in them, and a laser of 2.33 eV that is near the real gap, or above it, gives other strengths, by resonance.", "Polar modes are given at their transverse frequencies, with only the Raman area that is scattered within about 15 cm⁻¹ of those. Their longitudinal and oblique waves scatter at other frequencies, up to 659 cm⁻¹, and are left out of the lines, the total and the shares."]}, "run_times": {"this_property": ["r²SCAN+rVV10 finite-difference Γ-point phonons with their ground state (30 atoms, 24 k-points): 11 min on 16 vCPUs (Intel Xeon).", "r²SCAN DFPT permittivity and Born charges with their ground state (30 atoms, 24 k-points, further k-points of its own for the field's response): 3.9 min on 16 vCPUs (Intel Xeon).", "r²SCAN DFPT Raman tensors and χ⁽²⁾ with their ground state (30 atoms, 24 k-points, 140-point k-mesh for the density and further k-points of its own for the field's response): 12 min on 16 vCPUs (Intel Xeon).", "Together these used 7.2 vCPU-hours."]}}